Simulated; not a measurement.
{"film": "amorphous In–Ga–Zn oxide (In:Ga:Zn = 1:3:6)", "defect": "one F in place of an O", "series": "F atoms in place of O in amorphous In–Ga–Zn oxide (In:Ga:Zn = 1:3:6), from site to site", "method": "Plane-wave PAW DFT in our DFT code, at the one k-point (¼, ¼, ¼) and at the film's own fixed lattice. r²SCAN found the structures, with the middle of a smooth cutoff at 330 eV in the searches and then at 540 eV. HSE06, DD-PBE0 and HISS are single points at those structures, at 510 eV. DD-PBE0 has 1/ε∞ = 0.288 of exact exchange, by the film's calculated ε∞, and HISS is a double range-separated hybrid. An even number of electrons was relaxed without spin, and then tested for a lower magnetic state in r²SCAN, but not in the hybrids. \"HSE06, relaxed\" is no single point, but has each structure converged again in HSE06. At each charge DFT relaxed starting structures about the site. Where a first round of those gave a form of the wanted sort, with an even number of electrons, a learned potential proposed more. The lowest form of that sort was taken, which needn't be the lowest in the cell. Where hops were searched, it then settled, step by step, into any lower minimum that it reaches with its charge kept, either over less than 0.2 eV or, if that minimum is no hop away, by a way no higher than its lowest hop. The film wasn't annealed about it. At +1 it's the ion F⁻ at the chosen O's site, or within 2.5 Å of it. At −1, r²SCAN searched for a form that traps two further electrons on metals, of which one lies within 4.2 Å of that site or of the ion. Where there is none, or the level (+1/−1) lies over the conduction edge, it's a shallow donor as far as this search shows, and any such trap is at most metastable. Its starts had the ion at or beside its site, so that form and level are for an ion that has had no time to diffuse away. Parting into a neutral vacancy and a distant ion is often lower, and is estimated apart, where both were calculated. That adds the vacancy's formation energy to that of the added ion that is its cell's lowest in r²SCAN, with no interaction or barrier. Charge 0 wasn't searched, since all three traps of one electron that we tested gave it to the band in a larger cell. A formation energy has the Fermi level at the same method's conduction edge, counts F from ½F₂ and O from ½O₂ at rest, and has Kumagai and Oba's correction for a charge's images. A level (q/q′) is the Fermi level at which those charges' lowest forms tie. Unless they say otherwise, levels are counted from the same method's conduction edge in the perfect cell, with its atoms at rest, so a positive one is in the band. The valence edge is that cell's highest filled level, and a level under it means that the holes would rather be in the band. Two charges' forms may lie at different places, and what is calculated from both then includes the energy of that move. The edges are from a 2×2×2 mesh through Γ. Electrons that spread over more than a quarter of the atoms are the band's, and give no value. Atoms' charges and spins, lengths and harmonic wavenumbers are r²SCAN's, the last with all but the defect's own atoms held. A free energy adds the ideal gases, those atoms' modes and an O₂'s spin states, less the chosen O's three modes for each O of the film that those atoms include or replace, and no other change in the film's vibrations or edges. To see whether the glass itself had relaxed, each of r²SCAN's forms was undone and relaxed, which can miss a gain. A form one hop away wasn't, and may include one. It's the end of a hop that was recorded, and others may end lower. In, Ga and Zn count as bonded to O, F or N within 2.65, 2.35 and 2.5 Å, and to Cl within 0.35 more. Two anions are bonded within 2.1 Å, or 2.3 with Cl. A metal's count of O leaves out an added O₂. Its bond to O is broken or made if it passes that length by 0.15 Å on both sides. Coordinates are in Å from the middle of the defect's anions, or from the O that has most of a lone hole, as are a form's distances to the chosen site and to other forms. The film's change leaves out any atom that is added or taken out, with its bonds.", "film's_making": "The film is modelled by 8 cubic, periodic and stoichiometric cells of 154 atoms, with no surface and no hydrogen of their own. A learned potential cooled each from a melt, at 10 K/ps from 1,900 to 700 K, at no pressure. r²SCAN relaxed the cells to zero pressure, though a cube keeps a shear stress of about 1 GPa, and aged them: it put a vacancy (neutral, and +2) or a proton at each O, or a hydride beside each metal atom, relaxed, undid that and relaxed again, and kept any form that was over 0.04 eV lower with no O–O or metal–metal bond. A wider search can still find lower ones. A sputtered or ALD film isn't made so, and its structure may differ.", "known_errors": "At 30 sites of ten such defects in three compositions, r²SCAN's search was repeated with up to twice the starts and other random shakes. Of their 55 forms, 51 kept their energy within 0.05 eV. The other four differed by 0.3 to 0.5 eV (20 to 35% of r²SCAN's mean gap), two each way, so a search can miss a lower form. The two that fell were among the five traps beside F or Cl, so the level (+1/−1) may well be too high, there by 0.15 eV. In cells four times as large, relaxed again in r²SCAN at the lower cutoff and with no new search, 55 formation energies moved by 0.13 eV, and 39 levels by 0.12 (root mean squares; both about 9% of that gap). Those of charged added O, of two holes and of two trapped electrons moved by up to 0.5. At the same structures, 16 r²SCAN levels differed in VASP by 0.04 eV, and 47 formation energies by 0.08 (root mean squares; 3 and 6% of that gap). From each method's conduction edge, 27 two-electron levels of added O, and of N, F or Cl in an O's place, lay on average 0.60 eV higher in r²SCAN than in the RPA with G₀W₀'s edge, and 0.42 higher in HSE06 (20 and 14% of G₀W₀'s gap). DD-PBE0's and HISS's differed from the RPA's by 2 and 4% of it (root mean squares).", "lab_check": "No energy or level of this defect in an amorphous film was compared with a measurement, so those and their trends with composition are unchecked. In crystals, the enthalpies of making ZnF₂ and GaF₃ from their metals' oxides and F₂, with O₂ given off, were compared with measured ones, at 298 K and with r²SCAN's harmonic modes. HSE06's were 2.5% off (0.05 eV for each F; a root mean square), within our bar of 0.2 eV, r²SCAN's and DD-PBE0's 3%, and HISS's 6%. In crystalline In₂O₃ and ZnO, r²SCAN's search found no form that traps further electrons. That agrees with measured films of In₂O₃ and (Mg,Zn)O, in which F is a shallow donor, though most of their F gives no carrier. HSE06's gap of amorphous InGaZnO₄ is 21% under measured ones, and DD-PBE0's and HISS's are 8 to 9% over.", "cell": {"atoms": "In7 Ga21 Zn42 O84", "side_Å": 12.53, "film's_density_g/cm³": 5.44}, "site": "cell 3, site 112 (GaZn3), an O that was chosen at random, apart from its cell's others", "that_O_in_the_perfect_film": {"its_metals_(and_how_many_O_each_has)": "Ga at 1.93 Å (4 O), Zn at 1.96 Å (4 O), Zn at 1.99 Å (4 O), Zn at 2.05 Å (4 O)", "Bader_charge_e": -1.31, "electron's_potential_energy_over_the_mean_at_O_eV": -0.09, "atoms_within_3.5_Å_of_it_xyz": "O 0.00 0.00 0.00; Ga -1.07 -0.75 -1.42; Zn 0.28 -1.45 1.28; Zn 1.19 0.93 -1.29; Zn -0.48 1.57 1.23; O -0.72 0.84 -2.40; O -1.61 -1.75 1.70; O -2.84 -0.78 -0.91; O -0.49 -2.48 -1.77; Zn -2.89 -0.25 1.23; O 2.68 -0.23 -1.68; O -1.27 2.94 0.14; O 1.06 2.10 2.19; O -1.84 0.97 2.45; O 1.61 -2.67 0.79; O 0.75 -0.87 3.15; Zn -1.84 2.29 -1.63"}, "cell's_gap_eV": {"r²SCAN": 1.51, "HSE06": 2.72, "DD-PBE0": 3.8, "HISS": 3.64, "HSE06, relaxed": 2.77}, "calculated_static_permittivity_in_the_correction": 11.7, "charges": [{"charge": "+1", "starting_structures": "26", "it_is": "a fluoride ion", "its_anions": [{"atom": "F", "its_metals_(and_how_many_O_each_has)": "Zn at 2.06 Å (3 O), Zn at 2.19 Å (3 O), Zn at 2.21 Å (3 O), Zn at 2.23 Å (4 O)", "Bader_charge_e": -0.8}], "from_the_chosen_site_Å": 1.11, "film's_change": {"furthest_move": "In by 1.94 Å", "move_over_0.5_Å": "1 In, 12 O, 6 Zn and 1 Ga", "bonds_broken": "2 In–O, 1 Ga–O and 6 Zn–O", "bonds_made": "2 In–O, 1 Ga–O and 5 Zn–O"}, "atoms_within_3.5_Å_xyz": "F 0.00 0.00 0.00; Zn -1.14 1.38 1.02; Zn -0.52 -1.94 0.88; Zn 0.46 0.24 -2.15; Zn 1.58 0.23 1.56; O -1.46 0.02 -2.29; O 0.39 -1.29 2.37; O 0.26 1.48 2.39; O 2.64 1.07 0.10; O -2.28 -2.01 0.12; O 1.96 -0.91 -2.19; O -1.95 2.46 -0.30; O 0.76 -3.07 0.04; Ga -2.15 -1.63 -1.81; O -2.33 0.42 2.24; O 0.53 2.24 -2.35; Ga 3.25 -0.20 -1.09", "its_own_atoms'_wavenumbers_cm⁻¹": [315, 270, 225], "formation_energy_eV": {"r²SCAN": -1.28, "HSE06": -0.96, "DD-PBE0": -0.44, "HISS": -0.26, "HSE06, relaxed": -0.94}, "of_which_the_images'_correction_in_r²SCAN_eV": 0.13, "to_add_for_a_free_energy_eV": {"against": "1 bar of F₂ and 0.2 bar of O₂"}}, {"charge": "−1", "starting_structures": "41, of which 23 shared their charge with a band, or had no bond to hold it", "it_is": "a fluoride ion, with two electrons trapped near it", "its_anions": [{"atom": "F", "its_metals_(and_how_many_O_each_has)": "Zn at 1.99 Å (3 O), Zn at 2.03 Å (3 O), Zn at 2.37 Å (2 O)", "Bader_charge_e": -0.79}], "trapped_electrons": {"of_the_highest_filled_level": "In with 4 O has 15% (and gains 0.60 e), Zn with 2 O has 14% (and gains 0.36 e)", "closest_of_those_metals": "In–Zn at 2.62 Å, against 3.55 in the perfect film"}, "from_the_chosen_site_Å": 1.48, "film's_change": {"furthest_move": "O by 1.77 Å", "move_over_0.5_Å": "9 O, 6 Zn, 1 In and 1 Ga", "bonds_broken": "1 In–O and 8 Zn–O", "bonds_made": "1 Ga–O and 7 Zn–O"}, "atoms_within_3.5_Å_xyz": "F 0.00 0.00 0.00; Zn -0.60 -1.87 0.32; Zn -1.21 1.56 0.46; Zn 0.88 0.32 2.18; O 0.00 1.99 1.87; O 0.79 -2.77 -0.62; O -2.39 -1.70 -0.47; O -1.39 0.30 -2.71; O -2.63 0.71 1.61; O 3.18 -0.76 -0.32; In -1.49 -0.49 2.97; Zn 0.40 0.58 -3.33; Ga -2.12 -1.33 -2.35; O -1.98 2.64 -0.92; O -0.87 -2.65 2.03", "its_own_atoms'_wavenumbers_cm⁻¹": [372, 256, 156], "trapped_electrons'_Kohn–Sham_level_from_the_conduction_edge_eV": {"r²SCAN": -0.16, "HSE06": -0.77, "DD-PBE0": -1.69, "HISS": -1.23, "HSE06, relaxed": -0.88}, "formation_energy_eV": {"r²SCAN": 1.32, "HSE06": 1.18, "DD-PBE0": 0.86, "HISS": 1.36, "HSE06, relaxed": 1.15}, "of_which_the_images'_correction_in_r²SCAN_eV": 0.05, "to_add_for_a_free_energy_eV": {"against": "1 bar of F₂ and 0.2 bar of O₂"}}], "between_the_charges'_forms_in_r²SCAN_Å": {"+1 and −1": 0.7}, "levels_from_the_conduction_edge_eV": {"(+1/−1)": {"r²SCAN": 1.3, "HSE06": 1.07, "DD-PBE0": 0.65, "HISS": 0.81, "HSE06, relaxed": 1.05}}, "stablest_of_these_charges_at_the_conduction_edge,_before_any_hop": {"r²SCAN": "+1", "HSE06": "+1", "DD-PBE0": "+1", "HISS": "+1", "HSE06, relaxed": "+1"}, "those_methods_agree_on_it": true, "formation_energy_of_this_site's_bare_vacancy,_before_any_settling_elsewhere,_by_charge_eV": {"+2": {"r²SCAN": 3.32, "HSE06": 3.67, "DD-PBE0": 4.67, "HISS": 4.83, "HSE06, relaxed": 3.72}, "0": {"r²SCAN": 3.96, "HSE06": 3.89, "DD-PBE0": 4.02, "HISS": 4.46, "HSE06, relaxed": 3.87}}, "energy_of_filling_it_from_½F₂,_with_electrons_at_the_conduction_edge_eV": {"from charge 0 to +1": {"r²SCAN": -5.24, "HSE06": -4.85, "DD-PBE0": -4.46, "HISS": -4.72, "HSE06, relaxed": -4.81}, "from charge +2 to +1": {"r²SCAN": -4.61, "HSE06": -4.64, "DD-PBE0": -5.11, "HISS": -5.1, "HSE06, relaxed": -4.66}}, "if_it_parts_into_that_vacancy_and_a_distant_ion": {"added_ions_compared_in_this_cell": 2, "formation_energy_of_the_lowest_at_−1_eV": {"r²SCAN": -3.52, "HSE06": -3.53, "DD-PBE0": -4.04, "HISS": -4.12, "HSE06, relaxed": -3.55}, "its_sum_with_the_neutral_vacancy's_eV": {"r²SCAN": 0.44, "HSE06": 0.35, "DD-PBE0": -0.02, "HISS": 0.34, "HSE06, relaxed": 0.32}, "that_sum_over_the_searched_form_at_−1_eV": {"r²SCAN": -0.88, "HSE06": -0.83, "DD-PBE0": -0.88, "HISS": -1.02, "HSE06, relaxed": -0.84}, "level_(+1/−1)_with_that_sum,_from_the_conduction_edge_eV": {"r²SCAN": 0.86, "HSE06": 0.66, "DD-PBE0": 0.21, "HISS": 0.3, "HSE06, relaxed": 0.63}}, "notes": ["At charge +1, this is the form into which it settled while its hops were searched, 0.55 eV under the first search's lowest in r²SCAN. ", "At charge +1, the film doesn't go back once the defect is undone, but in r²SCAN stays 0.22 eV over where it began.", "At charge −1, in r²SCAN, the highest filled level lies over the conduction edge or within 0.3 eV of it, so in a larger cell the band may take its electrons.", "In r²SCAN, HSE06, DD-PBE0, HISS and relaxed HSE06 it's a shallow donor here, unless the ion can leave its site behind, and this form at −1 is at most metastable."], "note_on_the_runs": "A run of rough relaxations has up to four, with the time of all and the steps of the longest.", "run_times": ["rough r²SCAN relaxations of a search, in our DFT code, 35 runs (154 atoms): 120 to 1,697 s each on 4 vCPUs (AMD EPYC, AMD EPYC 9755, Intel Xeon).", "relaxations with a learned potential, and not DFT (154 atoms): 5 s on one shared H100.", "r²SCAN relaxation and single point, in our DFT code, 4 runs (154 atoms): 135 to 504 s each on 8 vCPUs (AMD EPYC, Intel Xeon).", "single points in HSE06, DD-PBE0, HISS, with the search for lower states, in our DFT code, 3 runs (154 atoms): 41 to 50 s each on one H100.", "HSE06 relaxation and single point, in our DFT code, 3 runs (154 atoms): 23 to 26 s each on one H100.", "r²SCAN force constants by finite differences, in our DFT code, 4 runs (154 atoms): 171 to 529 s each on 8 vCPUs (AMD EPYC, Intel Xeon).", "the molecule F₂ in each method, with its modes, in our DFT code (2 atoms): 238 s on 8 vCPUs (AMD EPYC 9755).", "the molecule O₂ in each method, in our DFT code (2 atoms): 270 s on 8 vCPUs (AMD EPYC).", "rough r²SCAN relaxations of a search, in our DFT code (154 atoms): 47 s on 8 vCPUs (AMD EPYC).", "r²SCAN relaxation and single point, in our DFT code (154 atoms): 11 s on one H200.", "single points in HSE06, DD-PBE0, HISS, with the search for lower states, in our DFT code (154 atoms): 47 s on one H200.", "HSE06 relaxation and single point, in our DFT code (154 atoms): 19 s on one H200.", "single points in r²SCAN, HSE06, DD-PBE0, HISS, with the search for lower states, in our DFT code (154 atoms): 92 s on one H200.", "single points in HSE06, with the search for lower states, in our DFT code (154 atoms): 34 s on one H200."]}